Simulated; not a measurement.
{"formula": "CsAg2I3", "space_group": "Pnma", "property": "lattice thermal conductivity", "of": {"temperature_K": 300}, "method": {"name": "the phonons' Boltzmann equation with three-phonon, four-phonon and isotope scattering, and wave-like tunnelling between branches, on forces from r²SCAN+rVV10", "program": "The DFT code, phono3py 4.13 and FourPhonon 1.3, with our own scripts for the force constants", "known_error": "In our tests near 300 K, some in PBEsol, crystals that were too anharmonic for this method or had imaginary modes came out at 0.3 to 4 times the measured value."}, "notes": ["An element's sites are numbered in the order in which the structure lists them.", "Wavevectors q are in the reciprocal axes of the conventional cell.", "The values leave out spin–orbit coupling.", "The remaining notes are on the crystal's structure and ground state.", "r²SCAN+rVV10 puts Cu's and Ag's filled d levels too high, so such a compound's gap is typically 1 to 2 eV too narrow, and can close.", "With spin–orbit coupling a gap in r²SCAN+rVV10 is usually too narrow, so it needn't be nearer the real one than the gap without."], "caution": "Some of these results are doubtful; see the notes after them.", "values": {"conductivity_W_per_m_K": null}, "structure": {"cell": {"a": 13.632, "b": 5.891, "c": 11.509}, "sites": [["Cs", "4c", 0.1859, 0.25, 0.0364], ["Ag", "8d", 0.0072, 0.0012, 0.3302], ["I", "4c", 0.1185, 0.25, 0.5123], ["I", "4c", 0.3314, 0.25, 0.745], ["I", "4c", 0.4038, 0.25, 0.3379]], "relaxed_in": "r²SCAN+rVV10", "starting_structure": "a measured one from the Crystallography Open Database"}, "ground_state": {"method": "r²SCAN+rVV10", "program": "dft", "energy_above_hull_meV_per_atom": 0, "magnetic_order": "none"}, "notes_on_the_results": {"notes": ["The conductivity isn't settled, since in displacements as large as thermal motion's at 300 K the cubic forces are 34.4% of the harmonic ones, and we trust force constants of the lattice at rest only up to 30%. The fitted force constants give no imaginary phonon.", "Its phonons' widths are on average 23.0% of their frequencies, counting none as over 100%, where we trust this perturbation theory only up to 8%. Without four-phonon scattering, whose calculated rates are unsure once they are so high, the mean width would be 13.7%. The solution itself came to 0.18 W/(m K), as a mean over directions. That and the figures below may be far off, and count as no values. In our tests, crystals that were too anharmonic mostly came out at 0.4 to 0.9 times their measured conductivities, but CuI at 4 times. The force constants were fitted to the forces in 58 randomly displaced supercells, with Born charges found by perturbation theory with r²SCAN.", "By direction, the solution came to 0.15 W/(m K) along a, 0.21 along b and 0.19 along c.", "The heat capacity is 1.06 MJ/(m³ K). In displacements as large as classical thermal motion's, the cubic forces are 34% of the harmonic ones. The strongest bonds set that figure, which says little of a loosely held atom. Over all the modes, most of which carry little heat, the phonons' widths are on average 23.0% of their frequencies, and would be 13.7% without four-phonon scattering. Four-phonon collisions make 32% of the scattering of those that carry the heat.", "Half of the heat is carried by phonons below 12 cm⁻¹, and nine tenths below 48, in a spectrum that reaches 149. Half is carried by free paths of over 6.3 nm, in modes that hold 0.39% of the heat capacity. Half is carried by phonons that are faster than 0.99 km/s, and half by those that live longer than 4.6 ps. These medians follow whichever modes still carry the heat, so more scattering can raise them.", "By frequency, in steps of 10 cm⁻¹ from zero, the shares of the heat are 38, 34, 9, 6, 4, 3, 1 and 1%, with 4% above 80. By branch, counted from the lowest at each wavevector, the first 6 carry 23, 28, 18, 2, 3 and 2%, and the other 66 together 24%.", "These are the 8 modes with the largest shares of the heat on this mesh of 275 wavevectors, each with its number of equivalent wavevectors, its frequency, speed and lifetime, and their joint share: branch 2 at q = (0, 1/11, 0), ×2, 7 cm⁻¹, 1.4 km/s, 29 ps, 4.7%; branch 3 at q = (1/5, 0, 0), ×2, 8 cm⁻¹, 1.6 km/s, 18 ps, 4.2%; branch 2 at q = (0, 0, 1/5), ×2, 8 cm⁻¹, 1.3 km/s, 22 ps, 3.8%; branch 3 at q = (0, 0, 1/5), ×2, 11 cm⁻¹, 1.8 km/s, 9.9 ps, 3.2%; branch 3 at q = (0, 1/11, 0), ×2, 11 cm⁻¹, 2.1 km/s, 7.0 ps, 2.9%; branch 2 at q = (1/5, 0, 1/5), ×4, 10 cm⁻¹, 1.2 km/s, 12 ps, 2.8%; branch 3 at q = (1/5, 1/11, 0), ×4, 15 cm⁻¹, 2.0 km/s, 4.6 ps, 2.8%; branch 1 at q = (0, 1/11, 0), ×2, 6 cm⁻¹, 1.1 km/s, 22 ps, 2.5%. The modes nearest Γ also stand for the longer waves that the mesh misses, so their shares, and those of the lowest frequencies, depend on the mesh. The four-phonon rates are sampled at random, so the lifetime and share of a mode that is scattered mostly that way can be far off.", "It would be 22% higher without four-phonon scattering, the same with one isotope of each element, and the same by relaxation times. Tunnelling between modes gives 64% of it, or 0.12 W/(m K), which is left out of the shares of the heat above. Our own correction for the longest sound waves, which phono3py's mesh samples poorly, gives 7% of the conductivity. In grains of 100 nm, whose walls scatter every phonon, it is 0.17 W/(m K), or 94% as much. That includes 0.12 W/(m K) of tunnelling, which was calculated again with the walls' scattering added to the modes' widths. Of the heat in those grains, tunnelling aside, half is carried below 13 cm⁻¹ and nine tenths below 52, and the lowest three branches carry 65%. With tunnelling, the conductivity within such a grain is 0.14 W/(m K) along a, 0.20 along b and 0.18 along c. Tunnelling isn't calculated again for the mean values without four-phonon scattering and with one isotope of each element, but is held at 0.12 W/(m K).", "By the fitted force constants, the lowest optical mode at Γ is 18 cm⁻¹, with 52% of its kinetic energy on Ag and 41% on I (20% on I2 and 12% on I1); and the lowest mode of the waves that double the cell, at q = (0, 1/2, 1/2), is 11 cm⁻¹, with 54% of its kinetic energy on I (32% on I3 and 14% on I2), 36% on Cs and 10% on Ag. Under 40 cm⁻¹ the fit can be off by tens of cm⁻¹, and can hide a weak instability. A mode can be low because its atoms are heavy, so these shares needn't show which atom is held most loosely.", "At 300 K its phonons are strongly damped. Heat then also shifts their frequencies, which is left out, and can change the value by a third or more.", "A separate calculation of its harmonic spectrum, by frozen waves, found no imaginary mode at its own wavevectors.", "The remaining notes are on the crystal's structure and ground state.", "The crystal's relaxation moved far from the starting structure.", "The ground state's band edges weren't searched for again with spin–orbit coupling, so its gap with that may be too wide."]}, "run_times": {"this_property": ["Drawing of randomly displaced supercells: 2 s on 4 vCPUs (AMD EPYC).", "r²SCAN+rVV10 single point, 62 runs: from 10 s (72 atoms, 1 k-point) to 75 s (120 atoms, 3 k-points) on 16 vCPUs, summing to 26 min.", "r²SCAN DFPT permittivity and Born charges with their ground state (24 atoms, 16 k-points, further k-points of its own for the field's response): 2.7 min on 16 vCPUs (Intel Xeon).", "phono3py and FourPhonon, phonon Boltzmann transport with three-phonon scattering and randomly sampled four-phonon processes, after a fit of force constants to given forces (24 atoms, 275 three-phonon q-points): 3.9 min on 16 vCPUs (AMD EPYC).", "Together these used 8.8 vCPU-hours."]}}